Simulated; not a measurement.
{"series": "Guests making the same hops into vacancies of amorphous Ti₃₅Al₁₅N₅₀: hop 4, between sites of Ti", "what_changes": "the guest", "about": "These values are gathered from the members' own records, and the series may have further members that aren't given here. A pair of members is compared in the methods that have both. The methods disagree on it if two put it in opposite orders, each by more than any stated margin, and it's otherwise too close to tell if one is within that margin. Signs are counted likewise. A percentage is null where the mean size is within the margin. Agreement between methods doesn't show that they're right.", "quantities": [{"quantity": "the energy of putting the guest on that site, against both elements, in eV", "methods_and_checks": ["Plane-wave PAW DFT, on paths that a learned potential proposed, in cells of 100 to 120 atoms that learned potentials quenched. The other methods are single points on them, and PBEsol's and RPBE's are scaled to their own volumes. This sort of host hasn't been checked. In metallic glasses, changes between guests in the main method's mean activation over the host's own atom missed those in measured activation energies of diffusion by 105% of their size. Sites differ, and one guest's barriers in one host scatter by a median 60% of their mean."], "members": [{"member": "Li", "r²SCAN": 0.98, "PBEsol": 1.31, "RPBE": 0.85}, {"member": "Be", "r²SCAN": 1.53, "PBEsol": 1.82, "RPBE": 1.33}, {"member": "B", "note": "With no vacancy beside it, the guest slid 1.0 Å off the site.", "r²SCAN": 2.4, "PBEsol": 2.49, "RPBE": 2.02}, {"member": "Na", "r²SCAN": 2.18, "PBEsol": 2.56, "RPBE": 2.15}, {"member": "Mg", "r²SCAN": 0.84, "PBEsol": 1.1, "RPBE": 0.85}, {"member": "Al", "r²SCAN": 0.8, "PBEsol": 0.93, "RPBE": 0.83}, {"member": "Si", "r²SCAN": 2.42, "PBEsol": 2.15, "RPBE": 2.28}, {"member": "P", "r²SCAN": 4.01, "PBEsol": 3.75, "RPBE": 3.63}, {"member": "K", "r²SCAN": 4.37, "PBEsol": 4.41, "RPBE": 4.25}, {"member": "V", "r²SCAN": 1.31, "PBEsol": 1.59, "RPBE": 1.45}, {"member": "Cr"}, {"member": "Mn"}, {"member": "Fe"}, {"member": "Co"}, {"member": "Ni"}, {"member": "Zn", "r²SCAN": 2.81, "PBEsol": 2.99, "RPBE": 2.74}, {"member": "Ga", "r²SCAN": 3.01, "PBEsol": 3.0, "RPBE": 2.93}, {"member": "Ge", "r²SCAN": 4.59, "PBEsol": 4.24, "RPBE": 4.31}, {"member": "Y", "r²SCAN": 0.17, "PBEsol": 0.1, "RPBE": 0.09}, {"member": "Zr", "r²SCAN": 0.02, "PBEsol": -0.07, "RPBE": -0.04}, {"member": "Nb", "r²SCAN": 1.55, "PBEsol": 1.36, "RPBE": 1.36}, {"member": "Mo", "r²SCAN": 3.13, "PBEsol": 2.94, "RPBE": 2.88}, {"member": "Ru", "r²SCAN": 3.71, "PBEsol": 3.69, "RPBE": 3.55}, {"member": "Rh", "r²SCAN": 3.49, "PBEsol": 3.59, "RPBE": 3.25}, {"member": "Pd", "r²SCAN": 3.97, "PBEsol": 4.03, "RPBE": 3.62}, {"member": "Ag", "r²SCAN": 4.52, "PBEsol": 4.58, "RPBE": 4.22}, {"member": "In", "r²SCAN": 4.05, "PBEsol": 4.08, "RPBE": 4.03}, {"member": "Sn", "r²SCAN": 4.91, "PBEsol": 4.75, "RPBE": 4.73}, {"member": "Sb", "r²SCAN": 6.16, "PBEsol": 5.61, "RPBE": 5.55}, {"member": "La", "r²SCAN": 1.8, "PBEsol": 1.6, "RPBE": 1.45}, {"member": "Hf", "r²SCAN": -0.14, "PBEsol": -0.17, "RPBE": -0.13}, {"member": "Ta", "r²SCAN": 1.33, "PBEsol": 1.16, "RPBE": 1.16}, {"member": "W", "r²SCAN": 3.52, "PBEsol": 3.12, "RPBE": 3.12}, {"member": "Re", "r²SCAN": 4.05, "PBEsol": 3.8, "RPBE": 3.75}, {"member": "Ir", "r²SCAN": 4.07, "PBEsol": 4.14, "RPBE": 3.8}, {"member": "Pt", "r²SCAN": 4.44, "PBEsol": 4.4, "RPBE": 4.1}, {"member": "Au", "r²SCAN": 5.44, "PBEsol": 5.36, "RPBE": 4.97}, {"member": "Bi", "r²SCAN": 6.63, "PBEsol": 6.05, "RPBE": 5.87}]}, {"quantity": "the guest's binding to the vacancy, positive where they attract, in eV", "methods_and_checks": ["Plane-wave PAW DFT, on paths that a learned potential proposed, in cells of 100 to 120 atoms that learned potentials quenched. The other methods are single points on them, and PBEsol's and RPBE's are scaled to their own volumes. This sort of host hasn't been checked. In metallic glasses, changes between guests in the main method's mean activation over the host's own atom missed those in measured activation energies of diffusion by 105% of their size. Sites differ, and one guest's barriers in one host scatter by a median 60% of their mean."], "members": [{"member": "Li", "note": "The guest's places with and without the vacancy are 1.3 Å apart, so the difference between two sites might count as binding."}, {"member": "Be", "note": "The guest's places with and without the vacancy are 2.0 Å apart, so the difference between two sites would count as binding."}, {"member": "B", "note": "The guest's places with and without the vacancy are 2.3 Å apart, so the difference between two sites would count as binding."}, {"member": "Na", "note": "The guest's places with and without the vacancy are 1.1 Å apart, so the difference between two sites might count as binding."}, {"member": "Mg", "note": "The guest's places with and without the vacancy are 1.2 Å apart, so the difference between two sites might count as binding."}, {"member": "Al", "note": "The guest's places with and without the vacancy are 1.3 Å apart, so the difference between two sites might count as binding."}, {"member": "Si", "note": "The guest's places with and without the vacancy are 1.4 Å apart, so the difference between two sites might count as binding."}, {"member": "P", "note": "The guest's places with and without the vacancy are 1.6 Å apart, so the difference between two sites might count as binding."}, {"member": "K", "r²SCAN": 1.29, "PBEsol": 1.45, "RPBE": 1.32}, {"member": "V", "note": "The guest's places with and without the vacancy are 1.3 Å apart, so the difference between two sites might count as binding."}, {"member": "Cr"}, {"member": "Mn"}, {"member": "Fe"}, {"member": "Co"}, {"member": "Ni"}, {"member": "Zn", "note": "The guest's places with and without the vacancy are 1.3 Å apart, so the difference between two sites might count as binding."}, {"member": "Ga", "note": "The guest's places with and without the vacancy are 1.3 Å apart, so the difference between two sites might count as binding."}, {"member": "Ge", "note": "The guest's places with and without the vacancy are 1.3 Å apart, so the difference between two sites might count as binding."}, {"member": "Y", "note": "Its record lists a doubt.", "r²SCAN": 0.98, "PBEsol": 1.07, "RPBE": 0.87}, {"member": "Zr", "r²SCAN": 0.54, "PBEsol": 0.64, "RPBE": 0.41}, {"member": "Nb", "note": "The guest's places with and without the vacancy are 1.3 Å apart, so the difference between two sites might count as binding."}, {"member": "Mo", "note": "The guest's places with and without the vacancy are 1.4 Å apart, so the difference between two sites might count as binding."}, {"member": "Ru", "note": "The guest's places with and without the vacancy are 2.4 Å apart, so the difference between two sites would count as binding."}, {"member": "Rh", "note": "The guest's places with and without the vacancy are 2.3 Å apart, so the difference between two sites would count as binding."}, {"member": "Pd", "note": "The guest's places with and without the vacancy are 1.9 Å apart, so the difference between two sites would count as binding."}, {"member": "Ag", "note": "The guest's places with and without the vacancy are 1.3 Å apart, so the difference between two sites might count as binding."}, {"member": "In", "note": "The guest's places with and without the vacancy are 1.2 Å apart, so the difference between two sites might count as binding."}, {"member": "Sn", "note": "The guest's places with and without the vacancy are 1.6 Å apart, so the difference between two sites might count as binding."}, {"member": "Sb", "note": "The guest's places with and without the vacancy are 1.6 Å apart, so the difference between two sites might count as binding."}, {"member": "La", "r²SCAN": 1.96, "PBEsol": 1.93, "RPBE": 1.71}, {"member": "Hf", "r²SCAN": 0.43, "PBEsol": 0.57, "RPBE": 0.34}, {"member": "Ta", "note": "The guest's places with and without the vacancy are 1.7 Å apart, so the difference between two sites might count as binding."}, {"member": "W", "note": "The guest's places with and without the vacancy are 1.3 Å apart, so the difference between two sites might count as binding."}, {"member": "Re", "note": "The guest's places with and without the vacancy are 2.1 Å apart, so the difference between two sites would count as binding."}, {"member": "Ir", "note": "The guest's places with and without the vacancy are 2.4 Å apart, so the difference between two sites would count as binding."}, {"member": "Pt", "note": "The guest's places with and without the vacancy are 2.5 Å apart, so the difference between two sites would count as binding."}, {"member": "Au", "note": "The guest's places with and without the vacancy are 2.1 Å apart, so the difference between two sites would count as binding."}, {"member": "Bi", "note": "The guest's places with and without the vacancy are 1.2 Å apart, so the difference between two sites might count as binding."}], "agreement": {"margin": 0.05, "all methods": {"on_each_member's_sign": {"agree": 5, "disagree": 0}, "on_each_pair's_order": {"agree": 10, "disagree": 0}}, "PBEsol against r²SCAN": {"on_each_member's_sign": {"agree": 5, "disagree": 0}, "on_each_pair's_order": {"agree": 10, "disagree": 0}, "mean_difference": 0.092, "mean_absolute_difference_as_percent_of_the_mean_size": 10.0, "mean_absolute_difference_in_changes_between_members_as_percent_of_their_mean_size": 11.3}, "RPBE against r²SCAN": {"on_each_member's_sign": {"agree": 5, "disagree": 0}, "on_each_pair's_order": {"agree": 10, "disagree": 0}, "mean_difference": -0.11, "mean_absolute_difference_as_percent_of_the_mean_size": 11.7, "mean_absolute_difference_in_changes_between_members_as_percent_of_their_mean_size": 15.7}}}, {"quantity": "the hop's barrier, in eV", "methods_and_checks": ["Plane-wave PAW DFT, on paths that a learned potential proposed, in cells of 100 to 120 atoms that learned potentials quenched. The other methods are single points on them, and PBEsol's and RPBE's are scaled to their own volumes. This sort of host hasn't been checked. In metallic glasses, changes between guests in the main method's mean activation over the host's own atom missed those in measured activation energies of diffusion by 105% of their size. Sites differ, and one guest's barriers in one host scatter by a median 60% of their mean."], "members": [{"member": "Li", "note": "From both sites the guest relaxed to within 1 Å of one place, so it makes no hop between them."}, {"member": "Be", "note": "From both sites the guest relaxed to within 1 Å of one place, so it makes no hop between them."}, {"member": "B", "note": "From both sites the guest relaxed to within 1 Å of one place, so it makes no hop between them."}, {"member": "Na", "note": "From both sites the guest relaxed to within 1 Å of one place, so it makes no hop between them."}, {"member": "Mg", "note": "Its record lists a doubt.", "r²SCAN": 0.22, "PBEsol": 0.24, "RPBE": 0.19}, {"member": "Al", "note": "Its record lists a doubt.", "r²SCAN": 0.78, "PBEsol": 0.66, "RPBE": 0.66}, {"member": "Si", "r²SCAN": 1.65, "PBEsol": 1.55, "RPBE": 1.5}, {"member": "P", "r²SCAN": 1.73, "PBEsol": 1.73, "RPBE": 1.46}, {"member": "K", "note": "From both sites the guest relaxed to within 1 Å of one place, so it makes no hop between them."}, {"member": "Ti", "r²SCAN": 0.59, "PBEsol": 0.45, "RPBE": 0.56}, {"member": "V", "r²SCAN": 0.51, "PBEsol": 0.76, "RPBE": 0.67}, {"member": "Cr"}, {"member": "Mn"}, {"member": "Fe"}, {"member": "Co"}, {"member": "Ni"}, {"member": "Zn", "note": "From both sites the guest relaxed to within 1 Å of one place, so it makes no hop between them."}, {"member": "Ga", "note": "From both sites the guest relaxed to within 1 Å of one place, so it makes no hop between them."}, {"member": "Ge", "r²SCAN": 1.21, "PBEsol": 1.07, "RPBE": 0.98}, {"member": "Y", "note": "Its record lists a doubt.", "r²SCAN": 0.28, "PBEsol": 0.41, "RPBE": 0.27}, {"member": "Zr", "r²SCAN": 0.36, "PBEsol": 0.46, "RPBE": 0.29}, {"member": "Nb", "r²SCAN": 0.34, "PBEsol": 0.13, "RPBE": 0.31}, {"member": "Mo", "note": "Its record lists a doubt.", "r²SCAN": 0.54, "PBEsol": 0.4, "RPBE": 0.62}, {"member": "Ru", "note": "Its record lists a doubt.", "r²SCAN": 0.36, "PBEsol": 0.13, "RPBE": 0.31}, {"member": "Rh", "note": "Its record lists a doubt.", "r²SCAN": 0.14, "PBEsol": 0.13, "RPBE": 0.13}, {"member": "Pd", "note": "The guest hardly rests at its start, as its path rises by under 0.05 eV, on the band or in the single points."}, {"member": "Ag", "note": "From both sites the guest relaxed to within 1 Å of one place, so it makes no hop between them."}, {"member": "In", "note": "From both sites the guest relaxed to within 1 Å of one place, so it makes no hop between them."}, {"member": "Sn", "note": "Its record lists a doubt.", "r²SCAN": 0.66, "PBEsol": 0.58, "RPBE": 0.65}, {"member": "Sb", "note": "From both sites the guest relaxed to within 1 Å of one place, so it makes no hop between them."}, {"member": "La", "note": "From both sites the guest relaxed to within 1 Å of one place, so it makes no hop between them."}, {"member": "Hf", "r²SCAN": 0.38, "PBEsol": 0.49, "RPBE": 0.31}, {"member": "Ta", "r²SCAN": 0.24, "PBEsol": 0.12, "RPBE": 0.21}, {"member": "W", "r²SCAN": 0.63, "PBEsol": 0.26, "RPBE": 0.59}, {"member": "Re", "r²SCAN": 0.18, "PBEsol": 0.08, "RPBE": 0.27}, {"member": "Ir", "note": "Its record lists a doubt.", "r²SCAN": 0.59, "PBEsol": 0.31, "RPBE": 0.48}, {"member": "Pt", "note": "From both sites the guest relaxed to within 1 Å of one place, so it makes no hop between them."}, {"member": "Au", "note": "From both sites the guest relaxed to within 1 Å of one place, so it makes no hop between them."}, {"member": "Bi", "note": "From both sites the guest relaxed to within 1 Å of one place, so it makes no hop between them."}]}, {"quantity": "the energy of forming the vacancy beside the guest and making the hop, over that for the host's own atom, in eV", "methods_and_checks": ["Plane-wave PAW DFT, on paths that a learned potential proposed, in cells of 100 to 120 atoms that learned potentials quenched. The other methods are single points on them, and PBEsol's and RPBE's are scaled to their own volumes. This sort of host hasn't been checked. In metallic glasses, changes between guests in the main method's mean activation over the host's own atom missed those in measured activation energies of diffusion by 105% of their size. Sites differ, and one guest's barriers in one host scatter by a median 60% of their mean."], "members": [{"member": "Li", "note": "From both sites the guest relaxed to within 1 Å of one place, so it makes no hop between them."}, {"member": "Be", "note": "From both sites the guest relaxed to within 1 Å of one place, so it makes no hop between them."}, {"member": "B", "note": "From both sites the guest relaxed to within 1 Å of one place, so it makes no hop between them."}, {"member": "Na", "note": "From both sites the guest relaxed to within 1 Å of one place, so it makes no hop between them."}, {"member": "Mg", "note": "The guest's places with and without the vacancy are 1.2 Å apart, so the difference between two sites might count as binding."}, {"member": "Al", "note": "The guest's places with and without the vacancy are 1.3 Å apart, so the difference between two sites might count as binding."}, {"member": "Si", "note": "The guest's places with and without the vacancy are 1.4 Å apart, so the difference between two sites might count as binding."}, {"member": "P", "note": "The guest's places with and without the vacancy are 1.6 Å apart, so the difference between two sites might count as binding."}, {"member": "K", "note": "From both sites the guest relaxed to within 1 Å of one place, so it makes no hop between them."}, {"member": "V", "note": "The guest's places with and without the vacancy are 1.3 Å apart, so the difference between two sites might count as binding."}, {"member": "Cr"}, {"member": "Mn"}, {"member": "Fe"}, {"member": "Co"}, {"member": "Ni"}, {"member": "Zn", "note": "From both sites the guest relaxed to within 1 Å of one place, so it makes no hop between them."}, {"member": "Ga", "note": "From both sites the guest relaxed to within 1 Å of one place, so it makes no hop between them."}, {"member": "Ge", "note": "The guest's places with and without the vacancy are 1.3 Å apart, so the difference between two sites might count as binding."}, {"member": "Y", "note": "Its record lists a doubt.", "r²SCAN": -1.28, "PBEsol": -1.11, "RPBE": -1.17}, {"member": "Zr", "r²SCAN": -0.76, "PBEsol": -0.63, "RPBE": -0.68}, {"member": "Nb", "note": "The guest's places with and without the vacancy are 1.3 Å apart, so the difference between two sites might count as binding."}, {"member": "Mo", "note": "The guest's places with and without the vacancy are 1.4 Å apart, so the difference between two sites might count as binding."}, {"member": "Ru", "note": "The guest's places with and without the vacancy are 2.4 Å apart, so the difference between two sites would count as binding."}, {"member": "Rh", "note": "The guest's places with and without the vacancy are 2.3 Å apart, so the difference between two sites would count as binding."}, {"member": "Pd", "note": "The guest hardly rests at its start, as its path rises by under 0.05 eV, on the band or in the single points."}, {"member": "Ag", "note": "From both sites the guest relaxed to within 1 Å of one place, so it makes no hop between them."}, {"member": "In", "note": "From both sites the guest relaxed to within 1 Å of one place, so it makes no hop between them."}, {"member": "Sn", "note": "The guest's places with and without the vacancy are 1.6 Å apart, so the difference between two sites might count as binding."}, {"member": "Sb", "note": "From both sites the guest relaxed to within 1 Å of one place, so it makes no hop between them."}, {"member": "La", "note": "From both sites the guest relaxed to within 1 Å of one place, so it makes no hop between them."}, {"member": "Hf", "r²SCAN": -0.64, "PBEsol": -0.53, "RPBE": -0.59}, {"member": "Ta", "note": "The guest's places with and without the vacancy are 1.7 Å apart, so the difference between two sites might count as binding."}, {"member": "W", "note": "The guest's places with and without the vacancy are 1.3 Å apart, so the difference between two sites might count as binding."}, {"member": "Re", "note": "The guest's places with and without the vacancy are 2.1 Å apart, so the difference between two sites would count as binding."}, {"member": "Ir", "note": "The guest's places with and without the vacancy are 2.4 Å apart, so the difference between two sites would count as binding."}, {"member": "Pt", "note": "From both sites the guest relaxed to within 1 Å of one place, so it makes no hop between them."}, {"member": "Au", "note": "From both sites the guest relaxed to within 1 Å of one place, so it makes no hop between them."}, {"member": "Bi", "note": "From both sites the guest relaxed to within 1 Å of one place, so it makes no hop between them."}], "agreement": {"margin": 0.05, "all methods": {"on_each_member's_sign": {"agree": 3, "disagree": 0}, "on_each_pair's_order": {"agree": 3, "disagree": 0}}, "PBEsol against r²SCAN": {"on_each_member's_sign": {"agree": 3, "disagree": 0}, "on_each_pair's_order": {"agree": 3, "disagree": 0}, "mean_difference": 0.137, "mean_absolute_difference_as_percent_of_the_mean_size": 15.3, "mean_absolute_difference_in_changes_between_members_as_percent_of_their_mean_size": 9.4}, "RPBE against r²SCAN": {"on_each_member's_sign": {"agree": 3, "disagree": 0}, "on_each_pair's_order": {"agree": 3, "disagree": 0}, "mean_difference": 0.08, "mean_absolute_difference_as_percent_of_the_mean_size": 9.0, "mean_absolute_difference_in_changes_between_members_as_percent_of_their_mean_size": 9.4}}}]}